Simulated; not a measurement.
{"formula": "BaZrO3", "space_group": "Pm-3m", "property": "the optical frequencies, with the atoms that move in each", "method": {"name": "lattice dynamics at Γ, starting from the crystal as relaxed in optB88-vdW", "program": "VASP 6.6.1", "run_in": "optB88-vdW", "as_run": ["VASP calculated the vibrations at Γ from displacements in optB88-vdW, for the relaxed crystal."], "in_general": "The harmonic frequencies at the zone centre of the primitive cell are calculated in the ground state's own method and magnetic order, for a metal or an insulator. They leave out the longitudinal shift, anharmonicity and the rest of the zone, so they can't show that a crystal is stable. Against 15 or more crystals' measurements, r²SCAN's and HSE06's highest frequency was typically 2 or 3% off, more if soft. Our DFT code gives the force constants, or VASP the forces on displaced atoms, from which our own scripts take them. The scripts impose the crystal's symmetry and the acoustic sum rule, and find the modes."}, "notes": ["VASP calculated the vibrations at Γ from displacements in optB88-vdW, for the relaxed crystal."], "structure": {"cell": {"a": 4.216}, "sites": [["Ba", "1a", 0, 0, 0], ["Zr", "1b", 0.5, 0.5, 0.5], ["O", "3c", 0, 0.5, 0.5]], "relaxed_in": "optB88-vdW", "starting_structure": "a measured one from the Crystallography Open Database"}, "values": {"lowest_optical_vibration_at_Γ_in_cm⁻¹": 101, "highest_vibration_at_Γ_without_the_longitudinal_shift_in_cm⁻¹": 496}, "notes_on_the_results": {"notes": ["Optical vibrations at Γ in cm⁻¹, each with the element that has the largest share of its kinetic energy: 101 (×3, 44% O), 191 (×3, 100% O), 193 (×3, 54% Zr), 496 (×3, 99% O). In a polar crystal these are the transverse frequencies.", "Each element's frequency in cm⁻¹, if one of its atoms moved in every primitive cell, all in step, with the other atoms held, as a root mean square over sites and directions: Ba 84, Zr 157 and O 315. The root mean square of all the frequencies at Γ, with the three acoustic ones as zero, is 257 cm⁻¹."]}, "run_times": {"this_calculation": ["VASP, optB88-vdW forces in one displaced cell for Γ phonons, 8 runs (5 atoms, 128 k-points): 19 to 53 s each on 16 vCPUs, summing to 4.8 min."]}}